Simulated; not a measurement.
{"formula": "Ba3SrNb2O9", "space_group": "P6_3/m", "property": "dielectric response", "method": {"name": "r²SCAN perturbation theory, at 0 K", "program": "dft", "known_error": "In our tests against measurements, in r²SCAN, electronic permittivities under 5, in transition metals' compounds, were typically 10% off (4 crystals), and static ones under 20 were 4% off (85, mostly measured at room temperature)."}, "notes": ["The indices and the reflectance, at normal incidence, hold well below the gap and above the vibrations, and the polarisability is by Clausius and Mossotti's relation. A single permittivity is a mean over directions, and the single index and the reflectance follow from the mean electronic permittivity. The principal indices are listed lowest first, and the birefringence is their spread.", "Tensors have x along a and y in the plane of a and b, and a Born tensor is that of the atom at its site's listed position, with a row for each direction of the field. An element's sites are numbered in the structure's order.", "The listed frequencies are harmonic, at Γ and transverse, with each degenerate set given once. Stability away from Γ wasn't calculated.", "The remaining notes are on the crystal's structure and ground state.", "In a wide-gap oxide of Ti, V, Nb, Ta, Mo or W, the gap in r²SCAN is typically 0 to 15% below the measured edge of absorption, by our tests."], "structure": {"cell": {"a": 6.077, "c": 15.499}, "sites": [["Ba", "2a", 0, 0, 0.25], ["Ba", "4f", "1/3", "2/3", 0.122], ["Sr", "2b", 0, 0, 0], ["Nb", "4f", "1/3", "2/3", 0.654], ["O", "6h", 0.4754, 0.0425, 0.25], ["O", "12i", 0.1156, 0.354, 0.5993]], "relaxed_in": "r²SCAN", "starting_structure": "a measured one from the Crystallography Open Database"}, "values": {"static_permittivity": 19.7, "electronic_permittivity": 3.83, "ionic_permittivity": 15.8, "refractive_index": 1.96, "principal_refractive_indices": [1.894, 1.988, 1.988], "birefringence": 0.094, "reflectance_below_the_gap": 0.105, "electronic_polarisability_Å3_per_formula_unit": 28.7, "static_permittivity_tensor": [[21.0, 0, 0], [0, 21.0, 0], [0, 0, 16.9]], "electronic_permittivity_tensor": [[3.95, 0, 0], [0, 3.95, 0], [0, 0, 3.59]], "born_charges_e": [{"site": "Ba1", "mean": 2.63, "tensor": [[3.05, 0, 0], [0, 3.05, 0], [0, 0, 1.8]]}, {"site": "Ba2", "mean": 2.77, "tensor": [[3.03, -0.12, 0], [0.12, 3.03, 0], [0, 0, 2.26]]}, {"site": "Sr", "mean": 3.1, "tensor": [[2.84, 0.2, 0], [-0.2, 2.84, 0], [0, 0, 3.61]]}, {"site": "Nb", "mean": 5.07, "tensor": [[5.24, 0.09, 0], [-0.09, 5.24, 0], [0, 0, 4.72]]}, {"site": "O1", "mean": -2.42, "tensor": [[-1.76, -0.27, 0], [-0.26, -3.06, 0], [0, 0, -2.43]]}, {"site": "O2", "mean": -2.36, "tensor": [[-1.8, -0.44, -0.15], [-0.41, -3.27, -0.93], [-0.14, -1.06, -2.01]]}], "infrared_active_frequencies_cm-1": [67, 86, 98, 123, 147, 176, 182, 226, 298, 300, 333, 421, 495, 640, 751], "permittivity_that_each_adds": [1.92, 0.53, 1.97, 5.02, 0.05, 0.63, 2.24, 0.07, 0.14, 0.81, 1.13, 0.04, 0.42, 0.82, 0.07], "other_optical_frequencies_cm-1": [37, 41, 45, 47, 85, 87, 96, 99, 108, 117, 118, 127, 133, 150, 163, 172, 173, 177, 203, 219, 249, 252, 270, 288, 292, 303, 308, 336, 348, 370, 372, 422, 432, 432, 523, 524, 592, 637, 642, 645, 794, 799, 807], "highest_polar_longitudinal_frequency_cm-1": 786}, "ground_state": {"method": "r²SCAN", "program": "dft", "energy_above_hull_meV_per_atom": 0, "magnetic_order": "none"}, "notes_on_the_results": {"notes": ["Of the 15.8 that the ions add to the mean permittivity, 5.02 comes from the vibration at 123 cm⁻¹ (kinetic energy 47% O and 45% Ba), 2.24 from that at 182 cm⁻¹ (54% O and 34% Sr) and 1.97 from that at 98 cm⁻¹ (81% Ba). The lowest vibration that adds 0.1 or more is at 67 cm⁻¹ (68% Ba, 15% Nb and 12% O), and adds 1.92. The polar vibrations' mean frequency, weighted by what each adds and taken over inverse squares, is 117 cm⁻¹.", "The lowest optical vibration's kinetic energy is 57% O, 30% Ba and 13% Nb, and the highest one's 95% O.", "The structure's symmetry forbids piezoelectricity."]}, "run_times": {"this_property": ["r²SCAN DFPT Γ-point phonons, permittivity and Born charges with their ground state (30 atoms, 32 k-points, further k-points of its own for the field's response): 2.0 min on 16 vCPUs (Intel Xeon)."]}}